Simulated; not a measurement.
{"material": "amorphous SiO₂/largely crystalline HfO₂ with an oxide layer of 75% Mg and 25% Li", "family": "dipole layers between amorphous silica and largely crystalline hafnia", "design": {"dopant": "Mg", "codopant": "Li", "share": 25}, "added_cations_1e14_per_cm2": {"Li": 1.81, "Mg": 5.44}, "method": "Learned potentials made this structure. NEP89 quenched the two films, and PET-MAD relaxed them, and then, with every mass set to 25 u, melted the middle of the stack at 5000 K, held it at 3200 K for 4.5 ps, cooled it to 1400 K in 9 ps and then to 100 K, and relaxed it. r²SCAN at 500 eV (PAW, Γ point, dipole correction) then relaxed it for up to 12 steps, towards 0.12 eV/Å. Atoms tagged 0 stayed where the potentials put them, and those tagged 2 moved as one body. The undoped stacks' and crystalline oxides' values were calculated beforehand in the DFT code, with the same PAW files. A threshold shift is the vacuum step of a blank, which is the same stack with a layer of HfO₂, less this stack's.", "check_against_measurements": "This method missed its check: for six elements, differences between mean shifts were 0.32 V off, where 0.25 was allowed and predicting no change gives 0.44. That supports a large change's direction, and not its size. The other quantities are unchecked. No measured shift was compared for Li.", "limits": "There is no silicon channel, gate metal or fixed charge, and the layer was put at the interface by hand. The potentials have no explicit long-range electrostatics. PET-MAD's energies favour large dipoles more than r²SCAN's do, so it probably exaggerates differences between layers. The slab's free faces can set its gap. The melt's height is fixed by an assumed volume for each oxide, which the added thickness mostly repeats.", "note": "This is one small glass. Its step scatters from glass to glass by 0.6 to 1.2 V, depending on the layer, so only the mean of many is a prediction. A state's shares are as the DFT code divides it among the atoms, and another division would give other shares.", "zero_of_the_shifts": "The blank only adds HfO₂ to HfO₂, which should shift nothing, yet its vacuum step lies 0.26 ± 0.05 V from that of the stack with no layer, for an unknown cause. So the zero of these shifts is unsure by about that much, and those from the blank were mostly more negative than the measured ones.", "threshold_shift_of_all_cells_V": {"mean": -0.521, "standard_error": 0.086, "cells": 126, "mean_from_the_stack_with_no_layer": -0.262}, "r2SCAN": {"vacuum_step_hafnia_less_silica_eV": -0.122, "slab_gap_eV": 4.163, "highest_filled_state_shares": {"Si": 0.0, "O": 0.94, "Hf": 0.05, "Mg": 0.0, "Li": 0.0}, "lowest_empty_state_shares": {"Si": 0.26, "O": 0.68, "Hf": 0.01, "Mg": 0.05, "Li": 0.0}, "threshold_shift_V": -1.711, "largest_force_left_eV_per_angstrom": 0.09, "dopants": {"Li": {"effective_coordination_number": 3.81, "oxygen_bond_angstrom": 2.004, "share_of_its_oxygens_on_Si": 0.86, "share_of_its_oxygens_on_Hf": 0.43}, "Mg": {"effective_coordination_number": 4.26, "oxygen_bond_angstrom": 2.033, "share_of_its_oxygens_on_Si": 0.78, "share_of_its_oxygens_on_Hf": 0.5}}, "Si_O_Si_bridges": 38, "oxygens_on_one_Si": 20, "O_O_bonds": 0}, "structure_from_the_learned_potentials": {"cell_angstrom": [10.5, 10.5, 28.0], "elements": "Si O O O O Si O Si O O O O O O O O Si O O O O Si Si O Si Si Si Si O O O O O O O O O Si O O O Si Si O O O Si O Si Si Si Si O O Si O O O O O O O Si Si O O Si Si O Si O O Hf O O O Hf O O Hf O Hf Hf Hf O O O Hf Hf Hf O O O O O O O O O O O Hf O Hf Hf O O O Hf Hf O Hf O Hf O O O O O Hf Hf O O O O O Hf O O O O Hf Hf O Hf O O O O O O O Hf Hf O O Mg Li Mg O Mg O Mg Mg Mg O O Li O", "tags": "111110011001101000000000011101110111111111001001100110110110101100000001212111111121211212121212122122221121111111212222212221112212211122221222111111111111111", "positions_angstrom": [[2.502, 9.63, 11.004], [7.184, 2.35, 13.315], [7.305, 10.218, 12.574], [2.29, 8.033, 10.971], [3.99, 10.184, 10.523], [8.188, 0.898, 6.861], [1.486, 5.811, 5.212], [3.394, 10.139, 13.786], [0.422, 6.231, 11.809], [5.612, 6.841, 7.208], [10.018, 4.666, 8.471], [8.142, 3.174, 9.958], [9.867, 4.567, 13.586], [2.063, 1.444, 7.832], [8.709, 9.322, 10.421], [3.98, 1.221, 5.883], [5.26, 0.381, 6.454], [0.76, 6.857, 7.527], [5.217, 0.581, 8.055], [10.128, 4.132, 5.965], [8.543, 2.496, 7.187], [6.962, 6.324, 8.007], [1.515, 7.2, 6.121], [6.756, 0.891, 6.049], [4.861, 9.972, 9.163], [1.891, 6.447, 11.171], [9.531, 2.434, 10.457], [9.995, 0.989, 15.816], [9.312, 0.175, 5.887], [2.976, 5.779, 12.159], [8.513, 5.367, 11.339], [7.016, 7.525, 13.109], [3.102, 7.544, 6.335], [9.771, 9.348, 12.702], [4.844, 3.716, 13.772], [2.316, 10.169, 12.524], [6.243, 9.383, 9.846], [9.936, 4.964, 12.045], [1.473, 10.4, 10.061], [10.362, 1.746, 9.234], [6.684, 5.48, 9.381], [6.328, 3.656, 13.108], [1.259, 4.335, 5.925], [4.125, 8.691, 8.47], [1.764, 5.754, 9.702], [7.865, 5.227, 7.142], [2.407, 1.551, 6.202], [8.142, 4.492, 17.172], [0.709, 6.828, 15.788], [0.943, 5.465, 8.348], [9.067, 4.085, 7.22], [7.752, 9.167, 9.165], [7.124, 4.89, 13.843], [0.387, 9.993, 7.751], [8.756, 10.182, 11.832], [9.58, 10.124, 15.132], [1.448, 0.438, 5.506], [9.218, 1.241, 11.523], [6.197, 4.096, 11.53], [7.754, 7.709, 8.44], [10.391, 3.569, 11.248], [8.077, 10.421, 8.206], [7.384, 4.534, 10.524], [6.615, 6.382, 14.157], [0.643, 8.482, 5.568], [5.111, 9.277, 6.129], [0.287, 9.986, 6.128], [4.492, 8.036, 7.013], [2.027, 2.975, 5.468], [0.948, 0.635, 8.752], [1.867, 4.512, 7.428], [5.036, 6.468, 14.554], [8.39, 9.788, 21.25], [0.559, 6.249, 18.896], [4.509, 9.781, 22.736], [5.717, 3.066, 18.612], [10.204, 1.165, 18.717], [3.559, 1.036, 16.904], [8.808, 9.883, 19.086], [3.39, 5.273, 14.032], [4.294, 0.942, 14.086], [4.554, 7.822, 18.605], [0.555, 1.027, 22.347], [2.298, 9.792, 17.15], [7.275, 1.039, 20.966], [0.03, 5.41, 16.358], [6.788, 9.605, 15.426], [5.807, 1.034, 22.36], [7.449, 6.482, 17.529], [3.147, 6.272, 21.256], [3.617, 9.794, 18.998], [1.7, 9.774, 22.774], [6.429, 8.319, 18.027], [4.509, 6.276, 22.737], [3.329, 6.293, 19.128], [1.702, 6.272, 22.774], [8.809, 1.161, 17.018], [6.954, 6.288, 22.788], [1.704, 2.773, 22.773], [1.107, 8.0, 16.919], [4.559, 4.532, 20.772], [0.557, 8.025, 22.351], [4.555, 1.029, 20.775], [0.556, 4.525, 22.35], [4.083, 2.535, 15.469], [6.088, 2.236, 15.847], [4.512, 2.784, 22.729], [5.614, 5.983, 18.125], [7.259, 2.648, 17.487], [10.304, 8.081, 18.698], [2.455, 3.542, 14.554], [4.572, 1.211, 18.679], [3.946, 4.15, 16.641], [9.983, 4.658, 18.542], [9.802, 1.039, 20.763], [3.292, 2.747, 19.173], [9.807, 8.033, 20.767], [4.56, 8.024, 20.778], [9.76, 9.788, 22.721], [5.806, 4.534, 22.362], [8.392, 6.288, 21.255], [7.472, 6.753, 15.487], [7.277, 8.036, 20.97], [6.955, 2.786, 22.782], [6.952, 9.786, 22.779], [0.933, 9.816, 18.78], [4.207, 4.502, 18.553], [6.409, 0.652, 18.081], [2.029, 1.024, 20.959], [9.761, 6.283, 22.728], [8.575, 2.65, 19.133], [8.39, 2.789, 21.251], [3.145, 9.775, 21.257], [0.51, 2.963, 18.438], [7.645, 9.744, 17.3], [10.274, 7.545, 14.692], [9.804, 4.536, 20.766], [2.033, 8.023, 20.966], [7.277, 4.541, 20.971], [2.029, 4.524, 20.96], [0.773, 0.763, 16.797], [9.763, 2.784, 22.723], [5.808, 8.032, 22.364], [3.145, 2.776, 21.252], [4.493, 8.991, 13.471], [3.886, 8.442, 16.827], [0.616, 3.94, 15.005], [8.782, 5.171, 15.117], [0.594, 9.245, 14.053], [2.32, 9.781, 14.97], [5.989, 8.879, 12.167], [10.051, 2.317, 14.974], [8.496, 8.566, 14.293], [5.117, 8.402, 15.295], [6.469, 0.779, 14.246], [8.533, 6.233, 19.162], [2.067, 6.328, 15.02], [9.062, 2.613, 13.425], [8.88, 8.044, 17.256]]}, "structure_after_r2SCAN": {"cell_angstrom": [10.5, 10.5, 28.0], "elements": "Si O O O O Si O Si O O O O O O O O Si O O O O Si Si O Si Si Si Si O O O O O O O O O Si O O O Si Si O O O Si O Si Si Si Si O O Si O O O O O O O Si Si O O Si Si O Si O O Hf O O O Hf O O Hf O Hf Hf Hf O O O Hf Hf Hf O O O O O O O O O O O Hf O Hf Hf O O O Hf Hf O Hf O Hf O O O O O Hf Hf O O O O O Hf O O O O Hf Hf O Hf O O O O O O O Hf Hf O O Mg Li Mg O Mg O Mg Mg Mg O O Li O", "tags": "111110011001101000000000011101110111111111001001100110110110101100000001212111111121211212121212122122221121111111212222212221112212211122221222111111111111111", "positions_angstrom": [[2.508, 9.659, 11.002], [7.244, 2.451, 13.304], [7.28, 10.326, 12.509], [2.314, 8.064, 10.957], [3.987, 10.213, 10.505], [8.188, 0.898, 6.861], [1.486, 5.811, 5.212], [3.405, 10.249, 13.762], [0.428, 6.281, 11.746], [5.612, 6.841, 7.208], [10.018, 4.666, 8.471], [8.154, 3.202, 9.922], [9.888, 4.64, 13.538], [2.063, 1.444, 7.832], [8.713, 9.341, 10.423], [3.98, 1.221, 5.883], [5.26, 0.381, 6.454], [0.76, 6.857, 7.527], [5.217, 0.581, 8.055], [10.128, 4.132, 5.965], [8.543, 2.496, 7.187], [6.962, 6.324, 8.007], [1.515, 7.2, 6.121], [6.756, 0.891, 6.049], [4.861, 9.972, 9.163], [1.914, 6.479, 11.15], [9.545, 2.468, 10.426], [10.036, 1.088, 15.771], [9.312, 0.175, 5.887], [2.994, 5.818, 12.143], [8.529, 5.41, 11.28], [7.044, 7.612, 13.033], [3.102, 7.544, 6.335], [9.758, 9.433, 12.714], [4.886, 3.813, 13.75], [2.321, 10.231, 12.503], [6.241, 9.378, 9.833], [9.948, 5.015, 11.994], [1.467, 10.408, 10.058], [10.368, 1.765, 9.205], [6.671, 5.478, 9.361], [6.369, 3.747, 13.101], [1.259, 4.335, 5.925], [4.125, 8.691, 8.47], [1.789, 5.773, 9.682], [7.865, 5.227, 7.142], [2.407, 1.551, 6.202], [8.193, 4.657, 17.092], [0.783, 6.938, 15.755], [0.943, 5.465, 8.348], [9.067, 4.085, 7.22], [7.756, 9.169, 9.17], [7.166, 4.998, 13.807], [0.387, 9.993, 7.751], [8.747, 10.24, 11.817], [9.603, 10.197, 15.149], [1.448, 0.438, 5.506], [9.234, 1.284, 11.488], [6.218, 4.137, 11.514], [7.754, 7.709, 8.44], [10.401, 3.613, 11.206], [8.077, 10.421, 8.206], [7.395, 4.555, 10.499], [6.656, 6.491, 14.103], [0.643, 8.482, 5.568], [5.111, 9.277, 6.129], [0.287, 9.986, 6.128], [4.492, 8.036, 7.013], [2.027, 2.975, 5.468], [0.948, 0.635, 8.752], [1.867, 4.512, 7.428], [5.085, 6.573, 14.511], [8.452, 9.962, 21.192], [0.596, 6.395, 18.841], [4.571, 9.955, 22.678], [5.763, 3.241, 18.537], [10.254, 1.319, 18.664], [3.606, 1.18, 16.868], [8.856, 10.054, 19.015], [3.434, 5.362, 14.032], [4.294, 1.066, 14.03], [4.613, 7.986, 18.563], [0.617, 1.2, 22.288], [2.345, 9.934, 17.129], [7.337, 1.213, 20.908], [0.116, 5.512, 16.306], [6.818, 9.72, 15.383], [5.869, 1.208, 22.302], [7.496, 6.638, 17.47], [3.209, 6.446, 21.197], [3.668, 9.959, 18.953], [1.762, 9.948, 22.716], [6.482, 8.479, 17.983], [4.571, 6.45, 22.679], [3.385, 6.458, 19.072], [1.764, 6.445, 22.716], [8.852, 1.332, 16.951], [7.016, 6.462, 22.73], [1.766, 2.947, 22.715], [1.142, 8.131, 16.875], [4.621, 4.705, 20.714], [0.619, 8.198, 22.293], [4.617, 1.203, 20.716], [0.618, 4.698, 22.292], [4.122, 2.644, 15.444], [6.124, 2.361, 15.797], [4.574, 2.957, 22.671], [5.655, 6.153, 18.038], [7.304, 2.816, 17.426], [10.339, 8.224, 18.638], [2.49, 3.648, 14.523], [4.631, 1.38, 18.637], [4.005, 4.317, 16.554], [10.032, 4.803, 18.485], [9.864, 1.212, 20.705], [3.354, 2.92, 19.108], [9.869, 8.207, 20.709], [4.622, 8.198, 20.72], [9.822, 9.962, 22.663], [5.868, 4.708, 22.304], [8.454, 6.461, 21.197], [7.533, 6.907, 15.411], [7.339, 8.21, 20.912], [7.017, 2.959, 22.724], [7.014, 9.959, 22.721], [0.981, 9.96, 18.745], [4.252, 4.674, 18.476], [6.466, 0.825, 18.032], [2.09, 1.198, 20.9], [9.823, 6.456, 22.67], [8.625, 2.827, 19.064], [8.452, 2.962, 21.193], [3.207, 9.949, 21.199], [0.564, 3.114, 18.389], [7.69, 9.904, 17.252], [10.333, 7.624, 14.652], [9.866, 4.71, 20.708], [2.095, 8.197, 20.907], [7.339, 4.715, 20.913], [2.091, 4.698, 20.902], [0.814, 0.898, 16.754], [9.825, 2.958, 22.665], [5.87, 8.205, 22.306], [3.207, 2.95, 21.194], [4.51, 9.105, 13.453], [3.927, 8.587, 16.791], [0.648, 4.014, 14.961], [8.861, 5.336, 15.069], [0.61, 9.345, 14.04], [2.337, 9.915, 14.949], [5.991, 8.961, 12.148], [10.133, 2.369, 14.864], [8.53, 8.62, 14.32], [5.154, 8.514, 15.271], [6.493, 0.882, 14.209], [8.576, 6.404, 19.099], [2.159, 6.485, 14.995], [9.113, 2.688, 13.374], [8.915, 8.195, 17.189]]}, "run_times": ["melt and quench of 2 cells with the learned potential PET-MAD, 64 runs (159 atoms): 2,486 to 4,878 s each on 4 vCPUs (AMD EPYC, Intel Xeon).", "r²SCAN relaxation, 127 runs (159 atoms): 87 to 1,360 s each on 16 vCPUs (AMD EPYC, Intel Xeon).", "HSE06 single point, 4 runs (159 atoms): 569 to 758 s each on 16 vCPUs (Intel Xeon)."]}